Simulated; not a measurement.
{"formula": "Li2Cu5Si4O14", "space_group": "P-1", "property": "dielectric response", "method": {"name": "r²SCAN finite displacements for the vibrations and the Born charges, by forces and Berry phases, and HSE06 perturbation theory for the electronic permittivity, at 0 K, in its magnetic order", "program": "dft", "known_error": "In our tests of this method on magnetic insulators in which HSE06 gave a value, most of them with a U, the electronic permittivity was typically 5% from the measured one (12 crystals, whose mean errors reached 10%), and the static one typically 7% (15, many measured at room temperature, whose mean errors reached 21%)."}, "notes": ["Perturbation theory here doesn't take r²SCAN with spin, so the electronic permittivity is HSE06's, on the same structure.", "The indices and the reflectance, at normal incidence, hold well below the gap and above the vibrations, and the polarisability is by Clausius and Mossotti's relation. A single permittivity is a mean over directions, and the single index and the reflectance follow from the mean electronic permittivity. The principal indices are listed lowest first, and the birefringence is their spread.", "Tensors have x along a and y in the plane of a and b, and a Born tensor is that of the atom at its site's listed position, with a row for each direction of the field. An element's sites are numbered in the structure's order.", "The listed frequencies are harmonic, at Γ and transverse, with each degenerate set given once. Stability away from Γ wasn't calculated.", "The remaining notes are on the crystal's structure and ground state.", "r²SCAN can choose the wrong magnetic order, or give one to a crystal that really has none."], "caution": "The crystal's structure or ground state is in some doubt; see the notes after the results.", "structure": {"cell": {"a": 5.455, "b": 7.409, "c": 7.764, "alpha": 114.82, "beta": 90.16, "gamma": 106.26}, "sites": [["Li", "2i", 0.2341, 0.1097, 0.4483], ["Cu", "1a", 0, 0, 0], ["Cu", "2i", 0.0799, 0.3888, 0.8147], ["Cu", "2i", 0.3328, 0.4238, 0.2868], ["Si", "2i", 0.1997, 0.7853, 0.5975], ["Si", "2i", 0.4961, 0.2277, 0.8589], ["O", "2i", 0.0312, 0.1854, 0.2661], ["O", "2i", 0.1046, 0.8241, 0.4214], ["O", "2i", 0.2091, 0.6495, 0.0394], ["O", "2i", 0.2893, 0.5824, 0.5459], ["O", "2i", 0.3025, 0.2272, 0.018], ["O", "2i", 0.4098, 0.3366, 0.7324], ["O", "2i", 0.4643, 0.9831, 0.7165]], "relaxed_in": "r²SCAN", "starting_structure": "a measured one from the Crystallography Open Database"}, "values": {"static_permittivity": 7.25, "electronic_permittivity": 3.2, "ionic_permittivity": 4.05, "refractive_index": 1.79, "principal_refractive_indices": [1.69, 1.828, 1.841], "birefringence": 0.151, "reflectance_below_the_gap": 0.08, "electronic_polarisability_Å3_per_formula_unit": 27.3, "static_permittivity_tensor": [[8.37, 0.66, -0.44], [0.66, 6.55, -0.09], [-0.44, -0.09, 6.82]], "electronic_permittivity_tensor": [[3.17, 0.21, -0.11], [0.21, 3.09, 0.12], [-0.11, 0.12, 3.33]], "born_charges_e": [{"site": "Li", "mean": 1.14, "tensor": [[1.15, -0.03, -0.08], [-0.09, 1.19, 0.05], [-0.01, 0.05, 1.09]]}, {"site": "Cu1", "mean": 1.84, "tensor": [[1.35, 0.6, -0.14], [0.64, 2.07, 0.48], [-0.16, 0.39, 2.12]]}, {"site": "Cu2", "mean": 1.91, "tensor": [[2.2, 0.16, -0.14], [0.15, 1.25, 0.06], [-0.06, 0.16, 2.27]]}, {"site": "Cu3", "mean": 1.91, "tensor": [[1.63, 0.49, -0.13], [0.38, 1.87, 0.13], [-0.07, 0.07, 2.25]]}, {"site": "Si1", "mean": 3.37, "tensor": [[3.35, -0.32, -0.34], [0.34, 3.17, 0.25], [-0.48, 0.2, 3.58]]}, {"site": "Si2", "mean": 3.45, "tensor": [[3.59, 0.31, 0.27], [0.29, 3.59, -0.09], [-0.22, 0.19, 3.17]]}, {"site": "O1", "mean": -1.76, "tensor": [[-1.73, -0.34, 0.49], [-0.45, -1.51, -0.05], [0.71, -0.03, -2.04]]}, {"site": "O2", "mean": -1.79, "tensor": [[-1.47, 0.17, -0.17], [0.08, -1.49, 0.01], [-0.31, 0.28, -2.41]]}, {"site": "O3", "mean": -1.81, "tensor": [[-2.28, -0.45, -0.27], [-0.54, -1.42, -0.22], [-0.13, -0.23, -1.72]]}, {"site": "O4", "mean": -1.81, "tensor": [[-1.79, 0.46, 0.19], [0.37, -1.66, -0.16], [0.3, -0.38, -1.97]]}, {"site": "O5", "mean": -1.79, "tensor": [[-1.71, -0.52, 0.4], [-0.55, -1.7, 0.22], [0.5, 0.13, -1.96]]}, {"site": "O6", "mean": -1.78, "tensor": [[-2.0, 0, -0.03], [0.04, -2.01, 0.43], [-0.02, 0.3, -1.33]]}, {"site": "O7", "mean": -1.97, "tensor": [[-1.62, -0.23, -0.11], [-0.36, -2.3, -0.87], [-0.14, -0.93, -2.0]]}], "infrared_active_frequencies_cm-1": [100, 111, 132, 138, 151, 199, 210, 217, 230, 241, 246, 273, 283, 306, 322, 328, 346, 381, 400, 406, 458, 472, 511, 513, 530, 533, 567, 591, 696, 844, 868, 897, 937, 956, 981, 999], "permittivity_that_each_adds": [0.01, 0.03, 0.07, 0.15, 0.14, 0.12, 0.2, 0.2, 0.3, 0.05, 0.28, 0.23, 0.02, 0.09, 0.07, 0.18, 0.02, 0.19, 0.21, 0.09, 0.0, 0.03, 0.09, 0.04, 0.05, 0.26, 0.09, 0.05, 0.05, 0.12, 0.14, 0.17, 0.1, 0.01, 0.14, 0.05], "other_optical_frequencies_cm-1": [105, 115, 118, 143, 162, 173, 187, 207, 217, 229, 246, 270, 291, 301, 313, 342, 357, 366, 388, 419, 437, 445, 488, 508, 525, 539, 578, 607, 711, 832, 858, 912, 950, 979, 1001, 1010], "highest_polar_longitudinal_frequency_cm-1": 1076}, "ground_state": {"method": "r²SCAN", "program": "dft", "energy_above_hull_meV_per_atom": 42, "magnetic_order": "antiferromagnetic"}, "notes_on_the_results": {"notes": ["Of the 4.05 that the ions add to the mean permittivity, 0.30 comes from the vibration at 230 cm⁻¹ (kinetic energy 48% O, 30% Li and 16% Cu). The lowest vibration that adds 0.1 or more is at 138 cm⁻¹ (57% Cu and 36% O), and adds 0.15. The polar vibrations' mean frequency, weighted by what each adds and taken over inverse squares, is 272 cm⁻¹. That leaves out those under 132 cm⁻¹, which together add only 0.04.", "The lowest optical vibration's kinetic energy is 82% Cu and 16% O, and the highest one's 59% O and 40% Si.", "The structure's symmetry forbids piezoelectricity.", "For comparison, the crystal was relaxed again and calculated wholly in PBEsol, with a U of 7 eV on Cu. Its volume there is 0.1% smaller. Its gap on the k-mesh is then 2.06 eV. That gives a mean electronic permittivity of 3.87 and a static one of 8.32, with the lowest vibration at 90 cm⁻¹. That relaxation, and any run in PBEsol with phonons or Berry phases, count in this record's times, but not in its values.", "The remaining notes are on the crystal's structure and ground state.", "Without a U, the gap in r²SCAN of a compound with moments on an open d shell can be several times too narrow."]}, "run_times": {"this_property": ["r²SCAN finite-difference Γ-point phonons with their ground state (50 atoms, 32 k-points, spin-polarised): 54 min on 16 vCPUs (Intel Xeon).", "r²SCAN single point with Berry-phase polarisation, 76 runs (50 atoms, 48 k-points, spin-polarised): 28 s to 3.7 min each on 16 vCPUs (Intel Xeon), summing to 2.0 h.", "HSE06 single point (50 atoms, 12 k-points, spin-polarised): 74 s on 16 vCPUs (Intel Xeon).", "HSE06 DFPT permittivity and Born charges with their ground state (50 atoms, 12 k-points, further k-points of its own for the field's response, spin-polarised): 24 min on 32 vCPUs (Intel Xeon).", "PBEsol+U single point, 3 runs (50 atoms, spin-polarised): from 21 s (18 k-points) to 42 s (80 k-points) on 16 vCPUs (Intel Xeon), summing to 84 s.", "PBEsol+U search for the lowest filling of the orbitals (50 atoms, 8 k-points, spin-polarised, light settings): 1.8 min on 4 vCPUs (Intel Xeon).", "PBEsol+U relaxation (50 atoms, 18 k-points, spin-polarised, 7 steps): 32 s on 16 vCPUs (Intel Xeon).", "PBEsol+U single point with band energies, 2 runs (50 atoms, 80 k-points, spin-polarised): 52 s (bands at 45 k-points) and 2.4 min (bands at 89 k-points) on 16 vCPUs (Intel Xeon).", "PBEsol+U DFPT Γ-point phonons, permittivity and Born charges with their ground state (50 atoms, 32 k-points, further k-points of its own for the field's response, spin-polarised): 45 min on 16 vCPUs (Intel Xeon).", "Together these used 72 vCPU-hours."]}}